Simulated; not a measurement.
{"formula": "Au2Ge2Bi", "space_group": "I4/mmm", "property": "electric field gradients and quadrupole couplings", "method": {"name": "r²SCAN", "program": "dft", "known_error": "These runs use's own PAW data, which differ from the ground state's."}, "notes": ["Spin–orbit coupling is left out, which can move the gradients at and beside Au and Bi. In our tests it moved some heavy elements' by next to nothing, and Bi's in Bi₂Se₃ by over half."], "caution": "Some of these results are doubtful; see the notes after them.", "structure": {"cell": {"a": 4.173, "c": 12.23}, "sites": [["Au", "4e", 0, 0, 0.3883], ["Ge", "4d", 0, 0.5, 0.25], ["Bi", "2a", 0, 0, 0]], "relaxed_in": "r²SCAN", "starting_structure": "a calculated one from the Alexandria database"}, "values": {"sites": {"Au": {"Vzz_1e21_V_per_m2": -14.0, "asymmetry": 0.0, "isotope": "197Au", "quadrupole_coupling_size_MHz": 185, "highest_NQR_line_MHz": 92.3}, "Ge": {"Vzz_1e21_V_per_m2": -1.89, "asymmetry": 0.0, "isotope": "73Ge", "quadrupole_coupling_size_MHz": 8.96, "highest_NQR_line_MHz": 1.49}, "Bi": {"Vzz_1e21_V_per_m2": -24.9, "asymmetry": 0.0, "Vzz_axis": "along c", "isotope": "209Bi", "quadrupole_coupling_size_MHz": 254, "highest_NQR_line_MHz": 42.4}}}, "ground_state": {"method": "r²SCAN", "program": "dft", "energy_above_hull_meV_per_atom": 172, "magnetic_order": "none"}, "notes_on_the_results": {"notes": ["The gradients are for atoms at rest. Vzz is the tensor's principal value of largest size. A coupling is the size of eQVzz/h, for the isotope's tabulated quadrupole moment Q (Stone, IAEA, INDC(NDS)-0833, 2021, and for Bi arXiv:2503.19488).", "By Löwdin's projections in the DFT code, Bi's p orbital along the axis of Vzz holds 1.02 electrons, and the two across it 1.02 each on average. These counts move charge from anions to cations, so they compare only between sites with like neighbours, and to about 0.03 electron. In our tests an imbalance of under 0.2 electron followed the gradient poorly.", "The gradient at Au is less sure than the known error says. Those of linear gold(I) were 11 to 38% too small, and those of square-planar gold(III) up to 1.9 mm/s off, most of all where the measured one is near zero.", "At Au and Ge, a coarser mesh of k-points may change the gradient by up to a quarter, or by 0.04 × 10²¹ V/m² where it is small."]}, "run_times": {"this_property": ["r²SCAN single point with electric field gradients (5 atoms, 4,000 k-points): 98 s on 4 vCPUs (Intel Xeon).", "r²SCAN single point with electric field gradients on a coarser k-mesh as a check (5 atoms, 1,728 k-points): 38 s on 4 vCPUs (Intel Xeon).", "r²SCAN single point (5 atoms, 800 k-points): 11 s on 4 vCPUs (AMD EPYC).", "Together these used 9.8 vCPU-minutes."]}}